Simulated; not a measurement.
{"subject": "Segregation of Ca to the coincidence interface of Cu(111) with β-Si3N4(0001)", "series": ["Guests at the coincidence interface of Cu(111) with β-Si3N4(0001), in which the guest changes", "Ca at the interfaces of Cu (fcc), in which the other material or the faces that meet changes"], "method": "Plane-wave PAW r²SCAN, at a cutoff of 510 eV, with no spin–orbit coupling, zero-point energy or entropy. The periodic cell has 116 sites and one guest for every 0.50 nm² of the interface, 7.6 Å from its images. Its size is fixed, and its second interface, whose atoms are held, is 14.0 Å away across the Cu. The learned potential PET-MAD proposed forms at the interface from 20 starts. r²SCAN relaxed 5 of those forms, mostly the likeliest to be lowest. The perfect crystal, in a cell of 108 sites, was searched likewise. The starts had the guest both on sites and in holes, and an atom that it replaces goes to the perfect crystal. One of the forms at the interface came instead from our search for this guest's hops. A guest beside a vacancy wasn't tried, and a large one may lie lower there. Nor was it tried on the sites of the Si3N4 or inside that, where it may lie lower. Relaxations ran to 0.015 eV/Å, looser than the program's default, on 6 k-points with a Gaussian smearing of 0.25 eV. Each energy is a single point on 42 k-points, at a smearing of 0.15 eV, with a search for lower electronic states, extrapolated to no smearing. In those the program solves a few k-points and interpolates to the rest, which isn't its default, and the search's trials take a coarser mesh. The other cells' meshes are about as dense. The other methods are such single points on r²SCAN's lowest structures, scaled to their own volume of Cu: PBEsol (480 eV, lengths × 0.9964) and RPBE (480 eV, lengths × 1.0269). Neighbours are an element's atoms up to 1.25 times as far as its nearest. A segregation energy is a form's energy less that of the guest's lowest form in the perfect crystal, so a negative one means that the interface binds it. Whether the guest would dissolve or precipitate isn't tested.", "known_errors": "In our tests on 6 cases at interfaces, twice the area moved the lowest segregation energy by 0.04 eV on average (8% of the mean size, and at most 0.11 eV), and the change in the work of separation by 0.07 eV on average (8% of the mean size, and at most 0.18 eV). Harder searches on other potentials found a form over 0.05 eV lower, in the bulk or at the interface, in none of 20 random cases, and on the faces in 4 of 20. None of those tests had a compound wire or SiO2. ", "lab_check": "Too few measurements could be compared to pass or fail our segregation energies at interfaces. Against the only one, a loosely measured enthalpy at Al's interface with Al₂O₃, r²SCAN bound the guest too weakly, by 57% of the measured size.", "clean_interface": {"method": "r²SCAN", "surface_cells_of_wire_and_partner": [9, 1], "angle_between_their_shortest_lattice_vectors_deg": 0.0, "wire_strain_percent": 0, "partner_principal_strains_percent": [-0.3, -0.3], "wire_thickness_A": 14.0, "partner_thickness_A": 11.8, "wire_atoms_in_a_full_layer": 9, "wire_atoms_added_at_the_interface": -3, "wires_outer_layers": [{"atoms": 6, "spacing_from_the_partners_first_layer_A": 1.36}], "pairs_across_the_interface": {"Cu-N": {"shortest_A": 2.0, "within_2.44_A": {"pairs_per_nm2": 12.0, "mean_A": 2.01}}, "Cu-Si": {"shortest_A": 2.43, "within_2.92_A": {"pairs_per_nm2": 12.0, "mean_A": 2.51}}}, "work_of_separation_J_m2": 2.74, "parted_face": "The faces keep the interface's own arrangement or number of atoms, so they aren't both perfect.", "work_of_adhesion_against_a_perfect_face_J_m2": 2.17, "work_of_parting_one_layer_within_the_wire_J_m2": 2.68, "found_by": "learned potentials' searches over translations and the number of the wire's atoms, with the lowest forms relaxed in r²SCAN. The orientation and termination were chosen, and the interface was kept sharp."}, "in_the_perfect_crystal": [{"form": "in place of Cu", "r²SCAN": {"site_without_the_guest": {"neighbours": "12 Cu at a mean 2.53 Å", "Voronoi_volume_A3": 11.4}, "guest_to_neighbours_A": {"Cu": [2.67, 2.67, 2.67, 2.67, 2.67, 2.67, 2.67, 2.67, 2.67, 2.67, 2.67, 2.67]}, "guest_Voronoi_volume_A3": 13.4, "largest_move_of_the_host_A": 0.14, "guest_Bader_charge_e": 1.2}}], "at_the_interface": [{"form": "off its site, 0.3 Å from the plane, with one Cu site left empty 1.6 Å away", "such_places_per_nm2": 6.02, "r²SCAN": {"site_without_the_guest": {"neighbours": "1 N at a mean 2.01 Å, 7 Cu at a mean 2.57 Å and 3 Si at a mean 2.94 Å", "Voronoi_volume_A3": 12.8}, "guest_off_that_site_A": 1.56, "guest_to_neighbours_A": {"N": [2.42, 2.43, 2.53, 2.84], "Cu": [2.65, 2.74, 2.8, 3.05, 3.09, 3.11, 3.16, 3.28], "Si": [2.92, 3.07, 3.19, 3.51]}, "guest_Voronoi_volume_A3": 16.1, "largest_move_of_the_host_A": 2.02, "guest_Bader_charge_e": 1.44, "segregation_energy_eV": -2.38}}, {"form": "in place of Cu, 1.8 Å from the plane (the roomiest site)", "such_places_per_nm2": 6.02, "r²SCAN": {"site_without_the_guest": {"neighbours": "10 Cu at a mean 2.51 Å", "Voronoi_volume_A3": 13.0}, "guest_off_that_site_A": 1.07, "guest_to_neighbours_A": {"N": [2.49], "Cu": [2.66, 2.67, 2.69, 2.75, 2.8, 2.94, 2.95, 3.2, 3.27], "Si": [2.95, 2.97, 3.67]}, "guest_Voronoi_volume_A3": 16.4, "largest_move_of_the_host_A": 0.56, "guest_Bader_charge_e": 1.34, "segregation_energy_eV": -2.1}}, {"form": "in place of Cu, 0.2 Å from the plane", "such_places_per_nm2": 6.02, "r²SCAN": {"site_without_the_guest": {"neighbours": "1 N at a mean 2.00 Å, 7 Cu at a mean 2.52 Å and 2 Si at a mean 2.69 Å", "Voronoi_volume_A3": 12.2}, "guest_off_that_site_A": 1.27, "guest_to_neighbours_A": {"N": [2.37, 2.38, 2.75], "Cu": [2.67, 2.85, 2.93, 2.98, 3.0, 3.12], "Si": [2.79, 2.89, 2.99, 3.45]}, "guest_Voronoi_volume_A3": 16.7, "largest_move_of_the_host_A": 1.41, "guest_Bader_charge_e": 1.41, "segregation_energy_eV": -1.55}}, {"form": "in place of Cu, 2.7 Å from the plane (the tightest site)", "such_places_per_nm2": 6.02, "r²SCAN": {"site_without_the_guest": {"neighbours": "12 Cu at a mean 2.53 Å", "Voronoi_volume_A3": 11.4}, "guest_to_neighbours_A": {"Cu": [2.59, 2.59, 2.6, 2.61, 2.61, 2.62, 2.65, 2.66, 2.66, 2.67, 2.71, 2.72]}, "guest_Voronoi_volume_A3": 13.0, "largest_move_of_the_host_A": 0.21, "guest_Bader_charge_e": 1.17, "segregation_energy_eV": 0.36}}], "lowest_form": {"segregation_energy_eV": {"r²SCAN": -2.38, "PBEsol": -2.08, "RPBE": -2.31}, "agreement": "The methods agree on the sign. In r²SCAN, PBEsol and RPBE the interface binds the guest. They span 0.30 eV, or 13% of the largest."}, "cohesion": {"method": "The cell is parted between its two materials by 13 Å of vacuum, with a dipole correction, and relaxed. The change in the work of separation is the guest's energy on the faces less that in its lowest form at the interface (Rice and Wang's measure), so a positive one strengthens it and a negative one embrittles it. This is ideal brittle parting, with no plasticity, and it matters only as far as the guest gathers there. r²SCAN relaxed 4 of the potential's forms on the faces. The two materials stay joined at the cell's second interface.", "lab_check": "This sort missed its lab check, of the sign of a guest's effect on adhesion. With the guest in the lowest form that counted on either face, r²SCAN (in some cases r²SCAN+rVV10) had the right sign in 12 of 13 cases where it lowers a measured adhesion, and in 6 of 11 where it raises one (3 of 11 before we found values on oxides' faces unsound, and stopped counting them). With the guest kept on the wire's face those were 9 of 13 and 9 of 11. Most of the measurements are loose, and a bare face can be far more reactive than a real one.", "doubts": ["Some of these results are doubtful; see the notes after them."], "with_the_guest_on_the_face_of_the_wire": {"form": "added, 0.6 Å beyond the outermost plane of the face of Cu", "r²SCAN": {"guest_to_neighbours_A": {"Cu": [2.94, 2.94, 2.94, 3.01, 3.02, 3.03]}, "largest_move_of_the_host_A": 0.07, "guest_Bader_charge_e": 1.43, "change_in_work_function_eV": -0.77, "segregation_energy_eV": -3.54}, "change_in_work_of_separation_eV_per_guest": {"r²SCAN": -1.15, "PBEsol": -1.44, "RPBE": -0.47}, "at_this_coverage": {"r²SCAN": {"J_m2": -0.37, "percent_of_the_clean_work": -13.5}}, "agreement": "The methods agree on the sign. In r²SCAN, PBEsol and RPBE it lowers the work of this parting, which isn't the easiest. They span 0.97 eV, or 67% of the largest."}, "with_the_guest_on_the_face_of_the_other_material": {"form": "added, 0.8 Å beyond the outermost plane of the face of Si3N4", "r²SCAN": {"guest_to_neighbours_A": {"N": [2.39, 2.41, 2.42, 2.79], "Si": [2.9, 3.02, 3.16, 3.35]}, "largest_move_of_the_host_A": 0.64, "guest_Bader_charge_e": 1.56, "change_in_work_function_eV": -2.44, "segregation_energy_eV": -4.44}, "change_in_work_of_separation_eV_per_guest": {"r²SCAN": -2.06, "PBEsol": -2.22, "RPBE": -1.35}, "at_this_coverage": {"r²SCAN": {"J_m2": -0.66, "percent_of_the_clean_work": -24.2}}, "agreement": "The methods agree on the sign. In r²SCAN, PBEsol and RPBE it lowers the work of separation of the interface. They span 0.87 eV, or 39% of the largest."}, "notes_on_the_results": {"doubts": ["The clean Cu parts more easily within itself, so this isn't where the joint would break, and its own atoms may also gain by staying on the other face.", "So its faces are metastable, and the value of a guest that disturbs them is unsure by up to about 0.7 eV.", "The bare Si3N4 is rough and soft. "]}}, "structure": {"about": "The lowest form at the interface, relaxed in r²SCAN, in Å, from the guest outwards. The interface is normal to z.", "cell": [[7.585, 0.0, 0.0], [-3.792, 6.569, 0.0], [0.0, 0.0, 25.863]], "atoms": "Ca 0.00 0.00 0.00; N -1.07 1.90 1.04; N -0.10 -0.29 2.41; N 2.24 -0.53 1.04; Cu -0.05 -2.57 -0.67; Cu 0.12 2.70 -0.40; Cu -0.15 0.96 -2.63; N -1.42 -2.25 1.01; Si -0.32 1.46 2.51; Cu 2.33 -1.92 -0.42; Si 1.49 -1.03 2.48; Cu -2.66 -1.50 -0.45; Cu 1.09 -1.36 -2.58; Cu -1.34 -1.30 -2.55; Si -1.49 -1.34 2.48; Cu 2.60 1.79 -0.90; Si 2.05 2.63 1.09; N 1.27 2.13 2.54; Cu -2.71 0.82 -2.37; Cu 2.32 0.72 -2.84; N -2.90 -0.35 2.49; Si -3.73 0.04 0.97; N 1.27 -2.74 2.50; Si -2.45 2.91 1.00; Cu 1.19 3.09 -2.48; Cu -1.45 3.08 -2.38; N -3.91 1.83 0.90; N -1.13 1.88 3.96; N 2.30 -0.57 3.94; Cu 3.65 -1.33 -2.48; Cu -0.13 -0.54 -4.62; N -1.49 -2.29 3.94; Cu -1.46 1.66 -4.54; Cu 1.10 1.67 -4.67; Si 2.11 2.56 3.97; Cu -2.68 -0.56 -4.55; Cu 2.39 -0.64 -4.70; N -0.11 -0.34 5.37; Si -3.71 0.13 3.93; Si -2.53 2.89 3.95; Cu 1.13 -2.76 -4.66; Cu -1.43 -2.73 -4.64; Si -0.31 1.38 5.39; Cu -3.92 2.96 -2.76; Si 1.47 -1.03 5.39; Si -1.50 -1.37 5.39; N -3.91 1.85 3.91; N 1.27 2.08 5.39; N -2.90 -0.36 5.38; N 1.28 -2.75 5.40; Cu -3.94 1.59 -4.69; Cu 3.64 -2.77 -4.53; Cu 1.12 0.22 -6.68; Cu -1.42 0.22 -6.62; Cu -0.14 -1.98 -6.67; Cu -0.17 2.41 -6.63; N -1.13 1.85 6.83; N 2.30 -0.59 6.83; N -1.52 -2.33 6.83; Cu 2.39 -2.01 -6.68; Cu 2.39 2.40 -6.68; Cu -2.68 2.39 -6.67; Si 2.10 2.52 6.85; Cu 3.65 0.20 -6.68; Si -3.71 0.12 6.84; Si -2.53 2.86 6.84; N -3.91 1.83 6.84; N -0.12 -0.37 8.29; Si -0.31 1.34 8.27; Cu 4.90 -1.97 -6.63; Si 1.46 -1.06 8.28; Si -1.50 -1.40 8.28; N 1.27 2.05 8.28; Cu -0.15 0.99 -8.68; N -2.90 -0.38 8.28; N 1.28 -2.78 8.29; Cu 1.13 -1.21 -8.70; Cu -1.41 -1.21 -8.68; Cu 2.41 1.00 -8.73; Cu -2.68 0.99 -8.72; Cu 1.12 3.17 -8.66; Cu -1.41 3.17 -8.69; Cu 3.66 -1.20 -8.68; N -1.14 1.82 9.71; N 2.30 -0.60 9.71; Cu -3.93 3.15 -8.74; N -1.52 -2.37 9.71; Si 2.09 2.48 9.76; Si -3.70 0.09 9.76; Si -2.53 2.84 9.76; N -3.91 1.81 9.79; Cu -0.13 -0.43 -10.69; Cu 1.14 1.75 -10.72; Cu -1.43 1.78 -10.71; Cu 2.44 -0.41 -10.71; Cu -2.66 -0.42 -10.73; Cu 1.13 -2.64 -10.74; Cu -1.40 -2.68 -10.72; N -0.12 -0.38 11.15; Si -0.31 1.37 11.15; Si 1.50 -1.09 11.15; Si -1.54 -1.43 11.15; N 1.26 2.03 11.19; N -2.89 -0.40 11.19; Cu 3.67 -2.62 -10.67; N 1.28 -2.78 11.19; Cu -3.92 1.76 -10.99; Cu 1.25 0.29 -12.68; Cu -1.39 0.46 -12.68; Cu -0.22 -1.90 -12.68; Cu -0.17 2.56 -12.66; Cu 2.46 -1.81 -12.66; Cu -2.64 -1.90 -12.66; Cu 2.31 2.51 12.83; Cu -2.62 2.63 12.83; Cu -3.84 0.27 12.83"}, "run_times": ["relaxations with the learned potential PET-MAD, which propose the guest's sites, 3 runs (108 to 116 atoms): 152 to 251 s each on 16 vCPUs (AMD EPYC, AMD EPYC 9755, Intel Xeon).", "r²SCAN relaxation, 22 runs (108 to 117 atoms): 95 to 1,104 s each on 8 vCPUs (AMD EPYC, AMD EPYC 9755, Intel Xeon).", "r²SCAN single point, with a search for lower electronic states, in the DFT code, 3 runs (108 to 116 atoms): 29 to 62 s each on one H200.", "r²SCAN single point, with a search for lower electronic states, in the DFT code, 4 runs (108 to 116 atoms): 368 to 1,257 s each on 16 vCPUs (AMD EPYC, Intel Xeon, Intel Xeon 6975P-C).", "PBEsol stresses of the perfect crystal, for its lattice, in the DFT code (1 atoms): 4 s on 16 vCPUs (AMD EPYC).", "PBEsol single point, with a search for lower electronic states, in the DFT code (108 atoms): 558 s on 16 vCPUs (Intel Xeon).", "PBEsol single point, with a search for lower electronic states, in the DFT code, 2 runs (108 to 116 atoms): 22 to 25 s each on one H200.", "RPBE stresses of the perfect crystal, for its lattice, in the DFT code (1 atoms): 5 s on 16 vCPUs (AMD EPYC).", "RPBE single point, with a search for lower electronic states, in the DFT code (108 atoms): 455 s on 16 vCPUs (Intel Xeon 6975P-C).", "RPBE single point, with a search for lower electronic states, in the DFT code, 5 runs (108 to 117 atoms): 20 to 39 s each on one H100.", "r²SCAN single point, with a search for lower electronic states, in the DFT code, 4 runs (116 to 117 atoms): 30 to 81 s each on one H100.", "PBEsol single point, with a search for lower electronic states, in the DFT code, 5 runs (116 to 117 atoms): 20 to 34 s each on one H100.", "RPBE single point, with a search for lower electronic states, in the DFT code, 2 runs (116 atoms): 24 to 31 s each on one H200."]}